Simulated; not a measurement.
{"formula": "Pd2CuAu2", "space_group": "C2/m", "property": "Bader charges", "method": {"name": "r²SCAN, with Bader's analysis of the density", "program": "our DFT code", "known_error": "In our tests on over 100 crystals, our DFT code's and VASP's mean charges of an element differed by 0.01 e in the median, and by about 0.3 e at most, in perchlorates, where our DFT code's match a calculation with all the electrons."}, "notes": ["A Bader charge is not an oxidation state: in a salt it's usually smaller, and in an alloy it also counts how the atoms share the space.", "Our own script averages the atoms' charges, and gives any maximum of the density on a bond between two like atoms of a non-metal or metalloid to those atoms.", "Electrons between the atoms, as in an electride, count as an atom's unless the density has a maximum there.", "The values leave out spin–orbit coupling."], "values": {"mean_charges_e": {"Pd": -0.02, "Cu": 0.38, "Au": -0.17}, "mean_basin_volumes_Å3": {"Pd": 15.3, "Cu": 11.4, "Au": 17.4}}, "structure": {"cell": {"a": 8.855, "b": 3.878, "c": 8.935, "beta": 90.45}, "sites": [["Pd", "4i", 0.0523, 0, 0.3458], ["Pd", "4i", 0.1529, 0, 0.0514], ["Cu", "4i", 0.2515, 0, 0.7537], ["Au", "4i", 0.3486, 0, 0.4472], ["Au", "4i", 0.4485, 0, 0.1508]], "relaxed_in": "r²SCAN", "starting_structure": "a calculated one from the Alexandria database"}, "ground_state": {"method": "r²SCAN", "program": "our DFT code", "energy_above_hull_meV_per_atom": 28, "magnetic_order": "none"}, "run_times": {"this_property": ["Our DFT code, r²SCAN single point with Bader charges (10 atoms, 648 k-points): 22 s on 16 vCPUs (AMD EPYC)."]}}